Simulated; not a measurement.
{"formula": "HoPt2", "space_group": "Fd-3m", "property": "relaxed structure and ground state", "method": {"name": "PBE+D3", "program": "our DFT code", "in_general": "The crystal is relaxed with density functional theory in our DFT code, a plane-wave PAW code, using PBE+D3, with spin. That is PBE, a GGA functional, with the D3(BJ) correction for dispersion forces. DFT starts from a learned potential's guess (PET-MAD or PET-OMat) where that lies near the starting structure, and from the starting structure too where the guess goes far. A few collinear magnetic orders are tried wherever a moment survives, and the relaxation keeps the starting symmetry unless such an order lowers it. All this is at 0 K, for perfectly ordered crystals, without zero-point energy, spin–orbit coupling or a Hubbard U.", "caveats": ["Holding 4f in the core can leave false steps in formation energy against La and Lu, which keep it in the valence. We haven't measured them in PBE+D3. A frozen 4f shell overstates the lanthanides' contraction. In our r²SCAN tests against measured cells, insulators' volumes were typically 2% too large with Pr or Nd and 1 to 2% too small with Dy to Tm, against 0.5% too large with Y, La or Lu.", "Our PAW files hold the 4f electrons of Ho in the core, as those of a trivalent ion, so its 4f moments and levels are left out unless a method treats that shell by name."]}, "notes": ["Ho is calculated as trivalent, with its 4f electrons held in the core, so their moment and levels are left out. Its PAW file is pslibrary's, regenerated by Quantum ESPRESSO 7.5's atomic code with an added f projector that was set by agreement with VASP.", "Holding 4f in the core can leave false steps in formation energy against La and Lu, which keep it in the valence. We haven't measured them in PBE+D3. A frozen 4f shell overstates the lanthanides' contraction. In our r²SCAN tests against measured cells, insulators' volumes were typically 2% too large with Pr or Nd and 1 to 2% too small with Dy to Tm, against 0.5% too large with Y, La or Lu."], "structure": {"origin_choice": 2, "cell": {"a": 7.59}, "sites": [["Ho", "8a", 0.125, 0.125, 0.125], ["Pt", "16d", 0.5, 0.5, 0.5]], "relaxed_in": "PBE+D3", "starting_structure": "a measured one from the Crystallography Open Database", "before_relaxation": {"space_group": "Fd-3m", "origin_choice": 2, "cell": {"a": 7.586}, "sites": [["Ho", "8a", 0.125, 0.125, 0.125], ["Pt", "16d", 0.5, 0.5, 0.5]]}}, "values": {"volume_Å3_per_atom": 18.22, "density_g_per_cm3": 16.87, "formation_energy_eV_per_atom": -1.094, "band_gap_eV": 0.0, "magnetic_order_without_4f_moments": "none"}, "measured": ["Measured at an unlisted temperature: a = 7.586 Å (Transactions of the Metallurgical Society of AIME 236, 1509, 1966; COD 1537883). The relaxed volume is 0.2% larger."], "notes_on_the_results": {"notes": ["Relaxed HoPt₂: space group Fd-3m, 6 atoms in the primitive cell, 18.22 Å³ per atom, 16.87 g/cm³", "Neighbours: Ho has 12 Pt at 3.15 Å and 4 Ho at 3.29 Å. Pt has 6 Pt at 2.68 Å and 6 Ho at 3.15 Å [icosahedron].", "Formation energy: −1.094 eV per atom, from hcp Ho (space group P6_3/mmc) and fcc Pt (space group Fm-3m).", "Magnetism: no moments. No lower state came from starting with parallel spins. Ho's 4f moment is left out, since its 4f electrons are held in the core.", "Band gap (PBE+D3): none, so it is a metal. The density of states at the Fermi level, averaged over about 0.1 eV, is 0.54 per eV per atom."]}, "run_times": {"this_calculation": ["The learned potential PET-OMat, first guess at the structure, which DFT may not use (6 atoms): 7 s on 4 vCPUs (AMD EPYC).", "Our DFT code, PBE+D3 single point, 5 runs (6 atoms): from 2 s (7×7×7 k-mesh, light settings) to 8 s (7×7×7 k-mesh, spin-polarised, light settings) on 4 vCPUs (Intel Xeon), summing to 24 s.", "Our DFT code, PBE+D3 relaxation (6 atoms, 7×7×7 k-mesh, 5 steps): 14 s on 4 vCPUs (Intel Xeon).", "Our DFT code, PBE+D3 single point with band energies (6 atoms, 432 k-points, bands at 72 k-points): 7 s on 4 vCPUs (Intel Xeon).", "s-dftd3, D3 dispersion energies at several volumes (6 atoms): 1 s on 4 vCPUs (AMD EPYC).", "Together these used 3.5 vCPU-minutes."]}}